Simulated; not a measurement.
{"title": "NH₃ breaking the Si–Si dimer bond of (*Si)₂(*SiH)SiH, on Si(100)-(2×1), with one H on each dimer atom", "sort": "cleavage of a dimer bond", "process": "chemical etching, by neutral molecules or atoms in a vacuum, with no ions, light or solvent", "equation": "(*Si)₂(*SiH)SiH + NH₃(g) → (*Si)₂SiH(NH₂) + *SiH₂", "notation": "A star marks an atom that is bound to the rest of the solid, a dot a dangling bond, and (g) one molecule or atom in the gas.", "surface": "Si(100)-(2×1), with one H on each dimer atom.", "molecules": ["NH₃, ammonia"], "series": [{"series": "A molecule breaks one of a surface atom's bonds (the proton's relay: none; the surface: Si(100)-(2×1), with one H on each dimer atom; the site: 1; the bond: to *SiH (a dimer bond); the atom's end groups: H; the atom's bonds to the solid: 3)", "what_changes": "the etchant", "here": "NH₃"}, {"series": "A molecule breaks one of a surface atom's bonds (the etchant: NH₃; the proton's relay: none; the surface: Si(100)-(2×1), with one H on each dimer atom; the site: 1; the atom's end groups: H; the atom's bonds to the solid: 3; the kind of bond: one to the solid)", "what_changes": "the bond", "here": "to *SiH (a dimer bond)"}, {"series": "A molecule breaks one of a surface atom's bonds (the etchant: NH₃; the proton's relay: none; the atom's end groups: H; the atom's bonds to the solid: 3; the kind of bond: one to the solid)", "what_changes": "the surface and its site, and where an atom has unlike bonds the one that breaks", "here": "Si(100)-(2×1), with one H on each dimer atom; site 1; (*Si)₂(*SiH)SiH; bond to *SiH (a dimer bond)"}], "method": {"slab": "The slab was cut from the bulk crystal, with 7 atomic layers and an H-capped back. The lowest 2 layers and their H are held. For this record DFT relaxed all but the 32 held atoms of the slab's 80 (Si₅₆H₂₄), in a periodic cell of 10.87 by 10.87 Å at 90° (1.18 nm²) that is 25 Å high.", "dft": "Plane-wave PAW DFT, with a cutoff of 510 eV (around which the plane waves fade out), a 2×2 mesh of k-points shifted from Γ by 0.5 and 0.5 of a step, Gaussian smearing of 0.01 eV and a dipole correction. Each gas is one molecule in a box, at the same cutoff. Structures were converged on r²SCAN+rVV10's own forces, to 0.03 eV/Å unless a doubt says otherwise, by our optimiser, in which a learned potential only chooses the next point. Each energy is then a single point with a search for lower electronic states, magnetic ones included. The values in HSE06-D3(BJ), rev-vdW-DF2, RPBE and ωB97M-V are such single points on r²SCAN+rVV10's structures, and not those methods' own minima or saddles. RPBE has no dispersion term, so can put a state that dispersion binds, as it does a large adsorbed molecule, far too high.", "search": "Paths were searched with the potential PET-MAD (PET-MAD-S 1.6, learned from r²SCAN without spin), with D3(BJ) added. From 1 choice of reacting atoms it relaxed 112 poses with the bonds half made, tried to climb from 16 of them to saddles, and drove the bonds from 10 other starts, and found 11 paths, repeats included. 2 of the lowest paths were then tried in DFT. The record gives one that runs downhill from the gas if there is one, and otherwise the lowest, preferring those without side reactions. Each saddle has a negative curvature in DFT, and was followed down on both sides. A lower path, or another reaction altogether, may exist. Any barrier between the gas and the path's start wasn't searched for in DFT. Beside those counts, a second search from 40 new starts, with another learned potential, offered DFT one further path.", "clusters": "A value “on a cluster” is the slab's in ωB97M-V, plus the named method's less ωB97M-V's on H17NSi9, which is cut from each structure around the reacting atoms, with H on its 12 cut bonds. A gas is its own cluster. Those runs are the DFT code's, all-electron and scalar-relativistic, with the functionals in x2c-TZVPPall with added diffuse functions, and with no counterpoise correction. CCSD(T) is on restricted Hartree–Fock orbitals, with a frozen core and frozen natural orbitals, in x2c-TZVPPall, and MP2 adds the step to x2c-QZVPPall with diffuse functions, without extrapolating. Whatever the cluster leaves out, such as most of a molecule's binding by dispersion, stays the hybrid's. As a test of the cut, the change from r²SCAN+rVV10 to ωB97M-V in the barrier differs by 0.02 eV between cluster and slab, or 2% of that value. The lowest product has a cluster of its own, around its reacting atoms and any other changed bonds, which is cut from the surface before the step too. No test of that cut is given.", "zero_point_terms": "They are harmonic, from the vibrations of 12 atoms at and around the reacting bonds, with all the others held.", "warnings": "The optimiser's points go through the program's interface for dynamics, which can warn of a trajectory's energy whenever the search jumps to an unrelated structure. A real change of electronic state at a given structure shows against its single point, and is then listed as a doubt."}, "known_errors": ["Where 17 saddles from the same search were set against experiments, mostly for small molecules on silicon and metals, r²SCAN+rVV10's energy from the gas was off by 0.38 eV on average (70% of their mean size), and too low in 16. Against seven measured activation energies of eliminations from silanes, halodisilanes and germanes in the gas, r²SCAN+rVV10 with zero-point terms was off by 0.18 eV on average (8%), and missed our mark on the changes between like reactions (0.28 eV off, or about 100% of their mean size). On those molecules ωB97M-V (7%) and CCSD(T) (5%) met our marks. The highest step of one atom's removal didn't predict the measured activation energies of eight whole etches of Si and SiO₂, and missed our mark. Three of those, all by halogens or their atoms, had a stage for which no path to a stable product was found, and the other five were off by 0.8 eV on average (about 80%).", "In a random 44 steps with a whole barrier, a harder search from another seed moved that by a mean 0.04 eV (3%), and lowered no highest saddle by over 0.05 eV, but in two it found only a barrier 0.3 or 0.5 eV (5 or 48%) higher. Of eight with a partial or stray path, it lowered one by 1.05 eV (75% of those barriers' mean). Of 11 with no barrier, it gave a saddle in one. ", "Energies are electronic ones, extrapolated to no smearing, with no zero-point, thermal or entropy terms and no spin–orbit coupling. They hold for this slab and coverage, and the slab's size wasn't varied for this case."], "doubts": ["This is the flat monohydride, whereas a wafer that was last cleaned in HF is rougher and richer in H."], "reacting_bonds": {"mechanism_searched": "The reacting Si atom gains NH₂, and the Si atom from which it parts gains H.", "site_and_mechanism": "directly", "bonds_to_form": ["Si49–N81", "Si52–H82"], "bonds_to_break": ["N81–H82", "Si49–Si52"]}, "outcome": "One saddle was found on the path.", "values": [{"quantity": "barrier", "definition": "The energy of the saddle less that of the path's start.", "eV": {"r²SCAN+rVV10": 0.99, "CCSD(T) on a cluster": 1.12, "HSE06-D3(BJ)": 0.92, "rev-vdW-DF2": 0.92, "RPBE": 1.08, "ωB97M-V": 1.07}, "agreement": "The slab's 4 methods with dispersion span 0.15 eV, or 15% of r²SCAN+rVV10's value.", "zero_point_term_to_add_eV": {"r²SCAN+rVV10": 0.03}}, {"quantity": "saddle's energy from the gas", "definition": "The energy of the saddle less that of the reactants apart. It's negative where the saddle lies below the gas's level.", "eV": {"r²SCAN+rVV10": 0.77, "CCSD(T) on a cluster": 0.88, "HSE06-D3(BJ)": 0.7, "rev-vdW-DF2": 0.72, "RPBE": 1.18, "ωB97M-V": 0.81}, "agreement": "The slab's 4 methods with dispersion agree on the sign, and span 0.11 eV, or 14% of r²SCAN+rVV10's value. RPBE, without dispersion, has the same sign as r²SCAN+rVV10.", "zero_point_term_to_add_eV": {"r²SCAN+rVV10": 0.09}}, {"quantity": "reverse barrier", "definition": "The energy of the saddle less that of the path's end.", "eV": {"r²SCAN+rVV10": 1.12, "CCSD(T) on a cluster": 1.27, "HSE06-D3(BJ)": 1.01, "rev-vdW-DF2": 1.02, "RPBE": 0.95, "ωB97M-V": 1.28}, "agreement": "The slab's 4 methods with dispersion span 0.27 eV, or 24% of r²SCAN+rVV10's value.", "zero_point_term_to_add_eV": {"r²SCAN+rVV10": 0.12}}, {"quantity": "largest rise", "definition": "Each method's own largest rise from one state to a later one, between the reactants and the products, among the states that it calculated. In r²SCAN+rVV10 it's from the path's start to the saddle.", "eV": {"r²SCAN+rVV10": 0.99, "CCSD(T) on a cluster": 1.12, "HSE06-D3(BJ)": 0.92, "rev-vdW-DF2": 0.92, "RPBE": 1.18, "ωB97M-V": 1.07}, "agreement": "The slab's 4 methods with dispersion span 0.15 eV, or 15% of r²SCAN+rVV10's value.", "zero_point_term_to_add_eV": {"r²SCAN+rVV10": 0.03}}, {"quantity": "adsorption energy", "definition": "The energy of the path's start less that of the reactants apart. It's negative where the gas binds, before it reacts. Only places near the reacting sites were searched.", "eV": {"r²SCAN+rVV10": -0.22, "CCSD(T) on a cluster": -0.24, "rev-vdW-DF2": -0.2, "RPBE": 0.1}, "zero_point_term_to_add_eV": {"r²SCAN+rVV10": 0.06}}, {"quantity": "reaction energy", "definition": "The energy of the path's end less that of the reactants apart. It's negative where the step releases energy. The product is the minimum in which this path ends, and may not be the lowest.", "eV": {"r²SCAN+rVV10": -0.35, "CCSD(T) on a cluster": -0.39, "HSE06-D3(BJ)": -0.31, "rev-vdW-DF2": -0.3, "RPBE": 0.23, "ωB97M-V": -0.46}, "agreement": "The slab's 4 methods with dispersion agree on the sign, and span 0.16 eV, or 46% of r²SCAN+rVV10's value. RPBE, without dispersion, has the opposite sign to r²SCAN+rVV10.", "zero_point_term_to_add_eV": {"r²SCAN+rVV10": -0.03}}, {"quantity": "reaction energy to the lowest product found", "definition": "The same equation's energy, to the lowest product found, which was built from another form of it by exchanging the places of unlike groups on one or two atoms, and relaxed by DFT. No path to that product was calculated. This case's series take this value. Its route or site: directly. In it Si49 is bonded to H73, N81, Si48 and Si41; Si52 is bonded to H76, H82, Si44 and Si43; N81 is bonded to H83, H84 and Si49; H82 is bonded to Si52.", "eV": {"r²SCAN+rVV10": -0.41, "CCSD(T) on a cluster": -0.48, "HSE06-D3(BJ)": -0.38, "rev-vdW-DF2": -0.36, "RPBE": 0.22, "ωB97M-V": -0.55}, "agreement": "The slab's 4 methods with dispersion agree on the sign, and span 0.19 eV, or 46% of r²SCAN+rVV10's value. RPBE, without dispersion, has the opposite sign to r²SCAN+rVV10."}], "rate_constants": {"about": "log₁₀ of rates in s⁻¹ over one saddle at one site, by harmonic transition-state theory. Each takes its method's energies, and r²SCAN+rVV10's quantum vibrations of the atoms that the zero-point terms cover, with those under 50 cm⁻¹ raised to that. The spread is that of the methods with dispersion. It isn't the whole error, since tunnelling, other paths, anharmonic motion and the other atoms' entropy are left out. None is given where a barrier is too low for the theory, or from a molecule that the method binds by under 3kT. They haven't been checked against measurements, and aren't rates of growth or etching.", "tables": [{"of": "From the gas over the saddle. It's for a free site and an ideal gas at 1 Torr, and holds while adsorbed molecules mostly desorb again. None is given where they would mostly fill the site.", "rates": [{"celsius": 25, "log10_per_second": {"r²SCAN+rVV10": -11.4, "CCSD(T) on a cluster": -13.3, "HSE06-D3(BJ)": -10.3, "rev-vdW-DF2": -10.5, "RPBE": -18.3, "ωB97M-V": -12.1}, "spread_in_decades": 3.0}, {"celsius": 250, "log10_per_second": {"r²SCAN+rVV10": -5.2, "CCSD(T) on a cluster": -6.3, "HSE06-D3(BJ)": -4.6, "rev-vdW-DF2": -4.7, "RPBE": -9.1, "ωB97M-V": -5.6}, "spread_in_decades": 1.7}, {"celsius": 600, "log10_per_second": {"r²SCAN+rVV10": -1.8, "CCSD(T) on a cluster": -2.5, "HSE06-D3(BJ)": -1.4, "rev-vdW-DF2": -1.5, "RPBE": -4.2, "ωB97M-V": -2.0}, "spread_in_decades": 1.1}]}, {"of": "From the path's start over the saddle. The molecule can desorb instead, so this doesn't rank gases by how readily they react.", "rates": [{"celsius": 25, "log10_per_second": {"r²SCAN+rVV10": -5.0, "CCSD(T) on a cluster": -7.2, "HSE06-D3(BJ)": -3.7, "rev-vdW-DF2": -3.7, "RPBE": null, "ωB97M-V": -6.3}, "spread_in_decades": 3.5}, {"celsius": 250, "log10_per_second": {"r²SCAN+rVV10": 2.2, "CCSD(T) on a cluster": 1.0, "HSE06-D3(BJ)": 3.0, "rev-vdW-DF2": 3.0, "RPBE": null, "ωB97M-V": 1.5}, "spread_in_decades": 2.0}]}, {"of": "Backwards from the path's end over the saddle.", "rates": [{"celsius": 25, "log10_per_second": {"r²SCAN+rVV10": -8.2, "CCSD(T) on a cluster": -10.9, "HSE06-D3(BJ)": -6.4, "rev-vdW-DF2": -6.5, "RPBE": -5.3, "ωB97M-V": -10.9}, "spread_in_decades": 4.5}, {"celsius": 250, "log10_per_second": {"r²SCAN+rVV10": 0.7, "CCSD(T) on a cluster": -0.8, "HSE06-D3(BJ)": 1.7, "rev-vdW-DF2": 1.7, "RPBE": 2.4, "ωB97M-V": -0.8}, "spread_in_decades": 2.5}, {"celsius": 600, "log10_per_second": {"r²SCAN+rVV10": 5.4, "CCSD(T) on a cluster": 4.5, "HSE06-D3(BJ)": 6.0, "rev-vdW-DF2": 6.0, "RPBE": 6.4, "ωB97M-V": 4.5}, "spread_in_decades": 1.5}]}]}, "notes": ["Where two minima follow each other on the path, the saddle between them wasn't located. They can differ in conformation or in bonding.", "N81–H82 parted between intermediate 1 and the path's end, along a rough scan that rose by 0.01 eV at most and stayed below the highest saddle."], "states": {"about": "All of these are r²SCAN+rVV10's, unless a key names another method. An atom's number is its place in the cell, and a bonded neighbour is any atom within about 1.3 times the sum of the covalent radii, which at a saddle can be a mere contact. Energies count from the surface before the step, with any arriving gas far away. An imaginary wavenumber is from DFT's curvature along a direction that the optimiser's model gave, so its size is a lower limit. Stiff vibrations are the harmonic ones above 1300 cm⁻¹, of the atoms around the reacting bonds alone. Bader's charges are left out where their basins were doubtful, and on a slab with covalent bonds between like atoms, where their signs can mislead. Löwdin's are on another scale, and are too positive by the electrons that their orbitals miss, as their mean shows. A slab's gap and edges are those of the whole thin slab at its k-points, surface states and underside included, so they aren't the material's own. Those points omit Γ, so they can overstate even the slab's gap, and serve only to compare states. Where a molecule has no bound empty level, its LUMO is a state of its box. The dipole is the whole cell's, and is positive where its positive end is on top.", "in_order": [{"state": "the surface before the step", "is": "a minimum", "lengths_Å": {"Si49–Si52": 2.41}, "stiff_vibrations_per_cm": [2154, 2161], "bonded_neighbours_Å": {"Si49": "H73 1.49, Si41 2.36, Si48 2.36, Si52 2.41", "Si52": "H76 1.49, Si43 2.36, Si44 2.36, Si49 2.41"}, "loewdin_charges_e": {"Si49": 0.15, "Si52": 0.15, "mean of all atoms": 0.04}, "gap_eV": {"r²SCAN+rVV10": 1.69, "HSE06-D3(BJ)": 2.12}, "band_edges_from_the_vacuum_eV": {"r²SCAN+rVV10": {"highest_filled": -5.24, "lowest_empty": -3.56}, "HSE06-D3(BJ)": {"highest_filled": -5.49, "lowest_empty": -3.37}}, "dipole_e_Å": 0.04}, {"state": "the arriving gas", "is": "a molecule of NH₃", "lengths_Å": {"N81–H82": 1.01}, "stiff_vibrations_per_cm": [1669, 1671, 3472, 3592, 3593], "bonded_neighbours_Å": {"N81": "H83 1.01, H82 1.01, H84 1.01", "H82": "N81 1.01"}, "loewdin_charges_e": {"N81": -0.82, "H82": 0.33, "mean of all atoms": 0.04}, "homo_lumo_gap_eV": {"r²SCAN+rVV10": 6.23, "HSE06-D3(BJ)": 6.76}}, {"state": "the path's start", "is": "a minimum", "energy_eV": -0.22, "lengths_Å": {"Si49–N81": 3.47, "Si52–H82": 3.45, "N81–H82": 1.01, "Si49–Si52": 2.41}, "stiff_vibrations_per_cm": [1654, 1659, 2153, 2160, 3462, 3585, 3589], "bonded_neighbours_Å": {"Si49": "H73 1.49, Si48 2.35, Si41 2.36, Si52 2.41", "Si52": "H76 1.49, Si43 2.35, Si44 2.36, Si49 2.41", "N81": "H82 1.01, H83 1.01, H84 1.01", "H82": "N81 1.01"}, "loewdin_charges_e": {"Si49": 0.17, "Si52": 0.17, "N81": -0.79, "H82": 0.32, "mean of all atoms": 0.04}, "gap_eV": {"r²SCAN+rVV10": 1.69, "HSE06-D3(BJ)": 2.12}, "dipole_e_Å": 0.35}, {"state": "the saddle", "is": "a saddle", "energy_eV": 0.77, "lengths_Å": {"Si49–N81": 1.94, "Si52–H82": 2.53, "N81–H82": 1.03, "Si49–Si52": 3.12}, "angles_deg": {"H82–N81–Si49": 107, "Si52–Si49–N81": 76, "N81–H82–Si52": 127, "Si49–Si52–H82": 50}, "imaginary_wavenumber_per_cm": 145, "stiff_vibrations_per_cm": [1590, 1619, 1986, 2035, 3236, 3439, 3506], "bonded_neighbours_Å": {"Si49": "H73 1.52, N81 1.94, Si41 2.33, Si48 2.33", "Si52": "H76 1.51, Si43 2.34, Si44 2.34", "N81": "H84 1.02, H83 1.02, H82 1.03, Si49 1.94", "H82": "N81 1.03"}, "loewdin_charges_e": {"Si49": 0.41, "Si52": -0.19, "N81": -0.64, "H82": 0.34, "mean of all atoms": 0.04}, "gap_eV": {"r²SCAN+rVV10": 1.57, "HSE06-D3(BJ)": 1.95}, "dipole_e_Å": 0.67}, {"state": "intermediate 1", "is": "a minimum", "energy_eV": 0.52, "lengths_Å": {"Si49–N81": 1.86, "Si52–H82": 2.07, "N81–H82": 1.14, "Si49–Si52": 3.91}}, {"state": "the path's end", "is": "a minimum", "energy_eV": -0.35, "lengths_Å": {"Si49–N81": 1.72, "Si52–H82": 1.48, "N81–H82": 2.61, "Si49–Si52": 4.33}, "stiff_vibrations_per_cm": [1568, 2093, 2157, 2228, 3561, 3652], "bonded_neighbours_Å": {"Si49": "H73 1.50, N81 1.72, Si41 2.35, Si48 2.35", "Si52": "H82 1.48, H76 1.49, Si44 2.35, Si43 2.35", "N81": "H83 1.01, H84 1.01, Si49 1.72", "H82": "Si52 1.48"}, "loewdin_charges_e": {"Si49": 0.64, "Si52": 0.27, "N81": -0.87, "H82": -0.05, "mean of all atoms": 0.04}, "gap_eV": {"r²SCAN+rVV10": 1.72, "HSE06-D3(BJ)": 2.16}, "dipole_e_Å": 0.24}]}, "structures": {"about": "Positions in Å of the reacting groups and the atoms that hold them, with the vacuum along +z. The minima and saddles are r²SCAN+rVV10's. The slab is periodic in its plane, so two bonded atoms may be printed a cell apart.", "the path's start": "Si41 4.15 6.72 13.75; Si43 4.00 1.44 13.71; Si44 6.72 4.15 13.75; Si48 1.44 4.00 13.71; Si49 3.22 4.92 14.96; Si52 4.92 3.21 14.96; H73 2.77 5.28 16.33; H76 5.27 2.76 16.33; N81 5.53 5.34 17.51; H82 6.23 4.67 17.79; H83 5.78 6.23 17.91; H84 4.66 5.05 17.94", "the saddle": "Si41 4.17 6.75 13.69; Si43 4.05 1.45 13.75; Si44 6.70 4.10 13.75; Si48 1.41 3.98 13.70; Si49 2.75 5.42 14.96; Si52 4.95 3.20 15.02; H73 1.71 6.45 15.40; H76 5.59 2.56 16.23; N81 3.10 5.15 16.86; H82 3.79 4.39 16.93; H83 3.47 6.00 17.27; H84 2.24 4.90 17.36", "the path's end": "Si41 4.12 6.76 13.73; Si43 4.03 1.39 13.74; Si44 6.76 4.12 13.74; Si48 1.40 4.04 13.73; Si49 2.54 5.62 15.04; Si52 5.60 2.56 15.05; H73 1.49 6.66 15.29; H76 6.62 1.54 15.44; N81 3.20 4.96 16.48; H82 5.04 3.12 16.31; H83 3.87 5.47 17.03; H84 2.68 4.30 17.04"}, "run_times": ["search for the step's paths with the learned potential PET-MAD and D3(BJ) (84 atoms): 1,419 s on 16 vCPUs (Intel Xeon).", "starts for a second search with the learned potential PET-MAD and D3(BJ) (84 atoms): 251 s on 8 vCPUs (AMD EPYC).", "searches for saddles and their ends with a learned potential, and not DFT (84 atoms): 83 s on one shared H100.", "single points on a second search's paths with the learned potential PET-MAD and D3(BJ) (84 atoms): 29 s on 4 vCPUs (AMD EPYC).", "r²SCAN+rVV10 relaxation, with the learned potential PET-MAD choosing the steps, 6 runs (80 to 84 atoms): 27 to 87 s each on 16 vCPUs (AMD EPYC, AMD EPYC 9755).", "r²SCAN+rVV10 single point, with a search for lower electronic states, 10 runs (80 to 84 atoms): 41 to 135 s each on 16 vCPUs (AMD EPYC, AMD EPYC 9755, Intel Xeon).", "r²SCAN+rVV10 relaxation of a molecule in the DFT code, with the learned potential PET-MAD choosing the steps (4 atoms): 12 s on 8 vCPUs (AMD EPYC).", "r²SCAN+rVV10 single point of a molecule in the DFT code, with a search for lower electronic states (4 atoms): 12 s on 8 vCPUs (AMD EPYC).", "r²SCAN+rVV10 search for saddles and their ends in the DFT code, with the learned potential PET-MAD choosing the steps (84 atoms): 474 s on 16 vCPUs (AMD EPYC).", "rev-vdW-DF2 single point, with a search for lower electronic states, 2 runs (80 to 84 atoms): 26 to 46 s each on 16 vCPUs (AMD EPYC, Intel Xeon 6975P-C).", "RPBE single point, with a search for lower electronic states, 2 runs (80 to 84 atoms): 30 to 52 s each on 16 vCPUs (AMD EPYC, Intel Xeon Platinum 8375C).", "HSE06-D3(BJ) single point, with a search for lower electronic states (84 atoms): 14 s on one H100.", "ωB97M-V single point, with a search for lower electronic states (84 atoms): 32 s on one H100.", "rev-vdW-DF2 single point of a molecule in the DFT code, with a search for lower electronic states (4 atoms): 10 s on 8 vCPUs (AMD EPYC).", "RPBE single point of a molecule in the DFT code, with a search for lower electronic states (4 atoms): 6 s on 8 vCPUs (AMD EPYC).", "HSE06-D3(BJ) single point of a molecule in the DFT code, with a search for lower electronic states (4 atoms): 11 s on 8 vCPUs (AMD EPYC).", "ωB97M-V single point of a molecule in the DFT code, with a search for lower electronic states (4 atoms): 28 s on 8 vCPUs (AMD EPYC).", "HSE06-D3(BJ) single point, with a search for lower electronic states (80 atoms): 15 s on one H200.", "ωB97M-V single point, with a search for lower electronic states (80 atoms): 29 s on one H200.", "rev-vdW-DF2 single points on 3 structures in the DFT code, with a search for lower electronic states (84 atoms): 154 s on 16 vCPUs (AMD EPYC).", "RPBE single points on 3 structures in the DFT code, with a search for lower electronic states (84 atoms): 95 s on 16 vCPUs (AMD EPYC).", "HSE06-D3(BJ) single points on 3 structures in the DFT code, with a search for lower electronic states (84 atoms): 46 s on one H200.", "ωB97M-V single points on 3 structures in the DFT code, with a search for lower electronic states (84 atoms): 97 s on one H200.", "r²SCAN+rVV10 force constants by finite differences in the DFT code, 4 runs (80 to 84 atoms): 422 to 854 s each on 16 vCPUs (AMD EPYC, Intel Xeon).", "r²SCAN+rVV10 force constants by finite differences in the DFT code (4 atoms): 40 s on 8 vCPUs (AMD EPYC).", "single points of a molecule or a capped cluster in HSE06-D3(BJ), ωB97M-V, r²SCAN+rVV10, in a triple-zeta basis, in the DFT code, 6 runs (4 to 27 atoms): 5 to 47 s each on 8 vCPUs (AMD EPYC, AMD EPYC 9755).", "CCSD(T) of a molecule or a capped cluster in a triple-zeta basis, with MP2 in a quadruple-zeta one, in the DFT code, 5 runs (23 to 27 atoms): 119 to 453 s each on 32 vCPUs (AMD EPYC, AMD EPYC 9755, Intel Xeon).", "CCSD(T) of a molecule or a capped cluster in a triple-zeta basis, with MP2 in a quadruple-zeta one, in the DFT code (4 atoms): 3 s on 8 vCPUs (AMD EPYC)."]}